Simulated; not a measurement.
{"formula": "CaMnFeSi2", "space_group": "I-4m2", "property": "orbital make-up of the electronic states", "method": {"name": "r²SCAN, with Löwdin's projections of the states", "program": "our DFT code", "known_error": "In our tests on 61 crystals, our DFT code and VASP agreed within 0.05 eV on a centre and 1 point on a share nine times in ten, but another choice of orbitals often changes a share by 10 to 60% of itself, and typically moves a centre by 0.1 eV, or by 0.3 for an early metal's d and 0.7 for a metal's p."}, "notes": ["Our DFT code projects the states on free atoms' orbitals, made orthogonal by Löwdin's method, and our own script averages over energy, so counts and shares are approximate.", "A shell's centre is the mean energy of the middle 80% of its filled states, over all its element's atoms, and its marks are the means around their 10% and 90% points. Its count includes its share of the bonds, so a formally empty shell has one too.", "Energies are from the Fermi level, and states are counted down to −12 eV, or −17 for Si 3p. A shell may have gaps between its marks, so its centre is a mean and needn't be a level. Weight in a distant band can pull a mark far out, and the centre too.", "Densities of states are of both spins, and are converged to about 5%, except beside narrow peaks and in dips. Those at the Fermi level are averaged over about 0.1 eV, so beside a steep edge they take in its tail.", "The rest of the states lies in shells that aren't named, such as most elements' outer s, or in no orbital, as between the atoms. Most metals' empty p shells aren't projected on, so their neighbours' counts and shares take in part of that weight.", "The empty d shell of Ca is projected on for the shares, and not for the counts.", "The d shell of Ca is wide enough to take in part of the neighbours' states, so its weight at the Fermi level can be too high.", "The remaining notes are on the crystal's structure and ground state.", "r²SCAN puts the magnetic metals Cr, Fe and Co too low in energy beside many of their compounds, so one that has been made can seem unstable, most of all where that element is among its competing phases.", "r²SCAN can give a metal moments that are too large, or that the real one lacks, and can choose the wrong order."], "caution": "The crystal's structure or ground state is in some doubt; see the notes after the results.", "values": {"filled_shells": {"Mn 3d": {"electrons_per_atom": 5.8, "centre_eV": -2.5, "lower_mark_eV": -4.2, "upper_mark_eV": -0.7}, "Fe 3d": {"electrons_per_atom": 6.8, "centre_eV": -2.36, "lower_mark_eV": -4.0, "upper_mark_eV": -0.5}, "Si 3p": {"electrons_per_atom": 3.5, "centre_eV": -2.98, "lower_mark_eV": -5.6, "upper_mark_eV": -0.9}}, "states_at_the_fermi_level_per_eV_per_atom": 0.44, "mean_states_per_eV_per_atom_in_ranges_from_the_fermi_level": {"−1.5 to 0 eV": 0.72, "−0.3 to 0 eV": 0.59, "0 to 0.3 eV": 0.39, "0 to 1.5 eV": 0.57}, "shares_at_the_fermi_level_percent": {"Fe 3d": 37, "Mn 3d": 26, "Si 3p": 19, "Ca 3d": 9, "the rest": 9}, "states_at_the_fermi_level_per_eV_per_atom_of_its_element": {"Ca 3d": 0.21, "Mn 3d": 0.58, "Fe 3d": 0.82, "Si 3p": 0.22}}, "structure": {"cell": {"a": 3.95, "c": 10.498}, "sites": [["Ca", "2a", 0, 0, 0], ["Mn", "2c", 0, 0.5, 0.25], ["Fe", "2d", 0, 0.5, 0.75], ["Si", "4e", 0, 0, 0.3815]], "relaxed_in": "r²SCAN", "starting_structure": "a calculated one from the Alexandria database"}, "ground_state": {"method": "r²SCAN", "program": "our DFT code", "energy_above_hull_meV_per_atom": 61, "magnetic_order": "antiferromagnetic"}, "notes_on_the_results": {"notes": ["Within 1.5 eV of the Fermi level the density of states, per eV and atom and averaged over about 0.1 eV, is highest (0.94) at the upper end of that range. Within 1.5 eV of the Fermi level it is lowest (0.33) at +0.50 eV.", "The remaining notes are on the crystal's structure and ground state.", "In its magnetic order, a distortion strains the crystal by up to 0.6% and shifts atoms by up to 0.03 Å, which is averaged out in the structure that is given."]}, "run_times": {"this_property": ["Our DFT code, r²SCAN single point with density of states, 2 runs (20 atoms, 180 k-points, 1,071-point k-mesh for the density of states, spin-polarised): 2.7 min each on 16 vCPUs (AMD EPYC).", "Of these, the runs added for the analysis of the shells (methods run: r²SCAN) used 43 vCPU-minutes.", "Of these, the runs added for the analysis of the Fermi level (methods run: r²SCAN) used 43 vCPU-minutes.", "A calculation may also rest on runs that weren't added for it."]}}